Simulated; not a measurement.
{"formula": "AcRuO4Cl", "space_group": "C2/m", "property": "refractive index and optical absorption", "method": {"name": "r²SCAN by independent particles, moved to HSE06's gap, without excitons, local fields, phonons or spin–orbit coupling", "program": "dft", "known_error": "We have no test on magnets, and in our tests on 54 other crystals with direct gaps over 1.2 eV, it missed the refractive index measured below the gap by 3% on average."}, "notes": ["Spin–orbit coupling, which is left out, may change the gap and this spectrum.", "The onsets share the error of HSE06's gap. In our one test on a magnet of a 4d or 5d metal HSE06's gap was about 2 eV wider than the measured one, and in 44 magnetic insulators of 3d metals it missed by 0.7 eV on average.", "The remaining notes are on the crystal's structure and ground state.", "The magnetic orders were compared without spin–orbit coupling, which is strong on Ru, and can change which is lowest.", "r²SCAN can choose the wrong magnetic order, or give one to a crystal that really has none."], "caution": "Some of these results are doubtful; see the notes after them.", "values": {"refractive_index_at_long_wavelengths": 1.98, "electronic_permittivity": 3.92, "refractive_index_at_589_nm": 2.08, "refractive_index_at_589_nm_by_polarisation": {"along b": 1.93, "at 35° from c": 2.14, "at 49° from a": 2.16}, "birefringence_at_long_wavelengths": 0.185, "birefringence_at_589_nm": 0.233, "abbe_number": null, "onset_of_direct_absorption_at_1_per_μm_eV": 2.52, "onset_above_band_gap_eV": 0.17, "onset_of_direct_absorption_at_10_per_μm_eV": 2.75, "direct_absorption_at_589_nm_per_μm": 0, "efficiency_of_an_ideal_solar_cell_0.5_μm_thick_by_direct_absorption_percent": 9.6}, "structure": {"cell": {"a": 10.782, "b": 7.66, "c": 7.194, "beta": 103.85}, "sites": [["Ac", "4i", 0.2227, 0, 0.125], ["Ru", "4i", 0.3659, 0, 0.7302], ["Cl", "4i", 0.022, 0, 0.7629], ["O", "4i", 0.2835, 0, 0.4913], ["O", "4i", 0.4696, 0, 0.2383], ["O", "8j", 0.1857, 0.3276, 0.1349]], "relaxed_in": "r²SCAN", "starting_structure": "a calculated one from the Alexandria database"}, "ground_state": {"method": "r²SCAN", "program": "dft", "energy_above_hull_meV_per_atom": 49, "magnetic_order": "antiferromagnetic"}, "notes_on_the_results": {"notes": ["Every transition is moved up by 1.30 eV, which makes the least direct gap 2.36 eV, as in HSE06. That is also its band gap, to within 0.02 eV.", "The transition across r²SCAN's least direct gap is forbidden or nearly so: its Kane energy 2|p|²/m is under 0.01 eV. No transition at that point up to 3.0 eV higher has a mean Kane energy of 1 eV.", "Some polarisation reaches 1 per μm at 2.49 eV, and at 2.61 eV all of them do, a spread of 0.11 eV. The first polarisation lies perpendicular to the bc plane and the last along b, 90° apart.", "Up to 9 eV, the mean ε₂, smoothed by 0.1 eV, has 5 peaks, of which the lowest in energy and the most prominent are 0.97 at 2.8 eV, 2.2 at 4.4 eV, 3.7 at 6.1 eV and 3.3 at 8.0 eV.", "The mean index rises by 0.1508 from 656 to 486 nm, for an Abbe number of 7.2, which doesn't count, since the crystal absorbs at or near those wavelengths.", "Sunlight (AM1.5G) offers 8.1 mA/cm² above the band gap of 2.35 eV, of which a film 500 nm thick on a mirror, with no reflection at its front, absorbs 5.1. With only the radiative loss of a perfect absorber with that gap, a film's efficiency would be 9.6%. That is as uncertain as the absorption near the edge.", "The shift exceeds the gap that it corrects, so the strength of the absorption near the edge is uncertain. Where that absorption is strong, the index is uncertain too, even at long wavelengths. In a magnet one shift for all transitions is crude, and those within an ion's own shell, which colour many such crystals, are missing.", "The remaining notes are on the crystal's structure and ground state.", "Without a U, the gap in r²SCAN of a compound with moments on an open d shell can be several times too narrow."]}, "run_times": {"this_property": ["HSE06 single point with band energies (28 atoms, 12 k-points, bands at 3 k-points, spin-polarised): 71 s on 32 vCPUs (Intel Xeon).", "r²SCAN single point with independent-particle optics, 2 runs (28 atoms, 72 k-points, spin-polarised): 80 s (1 k-point for the optics, 108 empty bands) and 18 min (178 empty bands, k·p interpolation between the k-points) on 16 vCPUs.", "Together these used 5.9 vCPU-hours."]}}